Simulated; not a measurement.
{"formula": "Ni4Co2PdSe12", "space_group": "C2/m", "property": "Bader charges", "method": {"name": "r²SCAN+rVV10, with Bader's analysis of the density", "program": "our DFT code", "known_error": "In our tests on over 100 crystals, our DFT code's and VASP's mean charges of an element differed by 0.01 e in the median, and by about 0.3 e at most, in perchlorates, where our DFT code's match a calculation with all the electrons."}, "notes": ["Sites are numbered by element in the order of the structure's list, and are given only where an element's atoms differ by 0.05 e or more.", "A Bader charge is not an oxidation state: in a salt it's usually smaller, and in an alloy it also counts how the atoms share the space.", "Our own script averages the atoms' charges, and gives any maximum of the density on a bond between two like atoms of a non-metal or metalloid to those atoms.", "Electrons between the atoms, as in an electride, count as an atom's unless the density has a maximum there."], "values": {"mean_charges_e": {"Ni": 0.46, "Co": 0.54, "Pd": 0.11, "Se": -0.25}, "charges_of_unlike_sites_e": {"Se1": -0.22, "Se2": -0.3, "Se3": -0.25, "Se4": -0.28, "Se5": -0.25, "Se6": -0.23}, "mean_basin_volumes_Å3": {"Ni": 10.6, "Co": 10.1, "Pd": 18.4, "Se": 22.8}}, "structure": {"cell": {"a": 11.904, "b": 3.498, "c": 17.026, "beta": 87.68}, "sites": [["Ni", "4i", 0.313, 0, 0.5772], ["Ni", "4i", 0.46, 0, 0.1255], ["Co", "4i", 0.0594, 0, 0.2716], ["Pd", "2a", 0, 0, 0], ["Se", "4i", 0.0553, 0, 0.408], ["Se", "4i", 0.0964, 0, 0.1293], ["Se", "4i", 0.1616, 0, 0.9063], ["Se", "4i", 0.3073, 0, 0.7168], ["Se", "4i", 0.32, 0, 0.437], ["Se", "4i", 0.4317, 0, 0.2613]], "relaxed_in": "r²SCAN+rVV10", "starting_structure": "a calculated one from the Open Quantum Materials Database"}, "ground_state": {"method": "r²SCAN+rVV10", "program": "our DFT code", "energy_above_hull_meV_per_atom": 54, "magnetic_order": "none"}, "run_times": {"this_property": ["Our DFT code, r²SCAN+rVV10 single point with Bader charges (19 atoms, 300 k-points): 42 s on 16 vCPUs (Intel Xeon)."]}}